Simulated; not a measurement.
{"step": "cyclo[CH2CH2CH2CH2CH2CH2]* → cyclo[CH2CH2CH2CH2CH2CH]* + H*", "face": "Rh(100)", "about": "Part of a network of reactions for the thermal atomic layer deposition of Rh on itself. The slab was cut from the crystal at rev-vdW-DF2's lattice (a = 3.811 Å), and is 7.6 Å thick, with its lowest 60% of atoms held. In rev-vdW-DF2 its surface energy is 14% above that of the lowest face that was tried, (111). In rev-vdW-DF2's tests of this slab with Cl, CO and an adatom, a finer k-mesh than the energies' moved an energy of adsorption by up to 0.01 eV (0.6%), a wider cell (where the site was the same) by 0.007 eV (0.4%), and more held layers by 0.02 eV (1.1%), where the percentages are of those energies' mean size.", "method": "Plane-wave PAW DFT in our DFT code. rev-vdW-DF2 made the structures and vibrations, from starts that learned potentials proposed, and r²SCAN+rVV10, optB88-vdW and RPBE are single points on those structures. optB88-vdW is close kin to rev-vdW-DF2, so their agreement shows little, and RPBE has no dispersion, so it binds large fragments too weakly. A star marks what is adsorbed. Each fragment is alone in its cell on a clean face, where a film that grows is crowded and rough. Energies are electronic, with no zero-point energy unless they say so. The slab is Rh80, with its lowest 48 atoms held, in a cell of 1.16 nm² by 27.5 Å, with a dipole correction. Its k-mesh is 2×2 shifted for structures and 3×3 for energies, which are extrapolated from a Gaussian smearing of 0.2 eV. Each energy had a search for lower electronic states. rev-vdW-DF2's also tested for a magnet, and the other methods have spin only where it found one. Wavenumbers are with the slab held still, so by the reduced mass the stretch of a bond to one of its atoms is too low, by up to about half where that atom is much the lighter. Reactants and products are each at their lowest found, and apart, from runs that aren't among those timed here. Free molecules and solids were relaxed in rev-vdW-DF2 too, in cells and meshes of their own, and each method has one cutoff for them and the slab. Atoms count as bonded within 1.22 times the sum of their covalent radii plus 0.1 Å, and hollows of different stacking aren't told apart.", "search": "The learned potential PET-MAD began 18 scans and 40 guesses with the bonds half made, and refined the lowest, which it also tried at 24 other places. Another learned potential climbed from 32 copies of the lowest tops. DFT tried 4 of the lowest paths, and a lower one may exist. Moves between sites and conformers are taken to be faster than the step. One calculator jumped between all these structures, which is the likely cause of any warning on its trajectory's energy.", "known_errors": ["Against 15 barriers of small molecules on Ru, Rh, Ir and NiAl, derived from measurements (three are those of functionals that match molecular beams, one of them RPBE), the mean absolute error was 0.41 eV (46% of the mean size) in rev-vdW-DF2, 0.50 (55%) in r²SCAN+rVV10, 0.35 (39%) in optB88-vdW and 0.16 (18%) in RPBE. On average rev-vdW-DF2 put the 7 from the gas 0.56 eV (77%) too low, the 5 splittings on the surface 0.29 eV (31%) too low and the 3 recombinations 0.28 eV (22%) too high. In rev-vdW-DF2, 29 differences between them of over 0.2 eV (0.87 on average) were 58% off, and 86% had the right sign. So rev-vdW-DF2 missed our pass mark (0.2 eV and 25%, with differences under 50% off and 85% right in sign). RPBE met it. Trends between faces are barely tested. No measured case had a halogen, a precursor or a large ligand, or was on Mo or a silicide.", "A random 162 steps were searched again on PET-MAD alone, about three times as hard and from another seed. In rev-vdW-DF2 its top was over 0.1 eV lower (about 14% of a typical barrier) in 24, and that much higher in 11. Only 10 of the lower ones were converged saddles that lead to the products, and those were at most 0.5 eV lower.", "As a test of the program alone, VASP made r²SCAN+rVV10 single points on the same structures for 1099 steps of smaller fragments without spin. Its barriers differed from our DFT code's by a mean 0.004 eV (0.6% of their mean size), and by at most 0.03."], "outcome": "The top is a saddle that was converged on DFT's forces, with a negative curvature along its mode. DFT relaxations from its two sides gave the structures before and after it. Those could stop at 0.05 eV/Å, so either may be a shelf and no true minimum.", "top_above_the_reactants_eV": {"rev-vdW-DF2": 0.45, "r²SCAN+rVV10": 0.4, "optB88-vdW": 0.55, "RPBE": 0.71, "range": "0.31 eV, 59% of their mean size (0.15 eV without RPBE)"}, "top_above_the_free_molecule_eV": {"rev-vdW-DF2": -0.29, "r²SCAN+rVV10": -0.53, "optB88-vdW": -0.29, "RPBE": 1.03, "range": "1.56 eV, 292% of their mean size (0.24 eV without RPBE)", "signs": "differ, but only by RPBE's"}, "reaction_energy_eV": {"rev-vdW-DF2": -0.06, "r²SCAN+rVV10": -0.19, "optB88-vdW": 0.04, "RPBE": 0.38, "range": "0.57 eV, 340% of their mean size (0.23 eV without RPBE)", "signs": "differ"}, "rates": {"about": "By transition-state theory, at kT/h over the highest in free energy of the top and the two sides, with no tunnelling, diffusion or count of equivalent paths. Where two fragments meet, a constant is per site, and is to be multiplied by both coverages. The adsorbate's atoms vibrate harmonically on a rigid slab, with imaginary modes and those under 50 cm⁻¹ raised to that, which understates the entropy of what is loosely bound.", "°C": [200, 300, 400], "forward": {"rev-vdW-DF2_zero_point_change_to_the_top_eV": -0.13, "rev-vdW-DF2_prefactor_over_the_top_at_300_°C_per_s": "1.5e+12", "log10_rate_constant_per_s": {"rev-vdW-DF2": [8.8, 9.4, 9.9], "r²SCAN+rVV10": [9.3, 9.9, 10.3], "optB88-vdW": [7.7, 8.6, 9.1], "RPBE": [6.0, 7.1, 7.9], "range": [3.3, 2.8, 2.4], "range_without_RPBE": [1.6, 1.3, 1.2]}}, "backward": {"rev-vdW-DF2_zero_point_change_to_the_top_eV": 0.04, "rev-vdW-DF2_prefactor_over_the_top_at_300_°C_per_s": "6.5e+12", "log10_rate_constant_per_s": {"rev-vdW-DF2": [7.0, 8.1, 8.8], "r²SCAN+rVV10": [6.1, 7.3, 8.1], "optB88-vdW": [7.0, 8.0, 8.7], "RPBE": [8.8, 9.5, 10.0], "range": [2.7, 2.2, 1.9], "range_without_RPBE": [0.9, 0.8, 0.7]}}, "from_the_gas": {"about": "Of an ideal gas that is trapped at every collision, and then either leaves or takes this step, on 15 sites a nm².", "collisions_per_site_and_s_at_10_Pa": [8800.0, 8000.0, 7400.0], "log10_chance_per_collision": {"rev-vdW-DF2": [0.0, -0.1, -0.2], "r²SCAN+rVV10": [0.0, 0.0, 0.0], "optB88-vdW": [0.0, -0.1, -0.2], "RPBE": [-12.6, -10.9, -9.6], "range": [12.6, 10.9, 9.6], "range_without_RPBE": [0.0, 0.1, 0.2]}}}, "in_rev-vdW-DF2": {"apart": {"cyclo[CH2CH2CH2CH2CH2CH2]*": "no bond to the slab", "cyclo[CH2CH2CH2CH2CH2CH]*": "C to 1 Rh", "H*": "H to 2 Rh"}, "along_the_path": {"before": {"eV_against_the_top_on_the_structures_mesh": -0.46, "parting_C4–H5_Å": 1.13, "bonded": "no bond to the slab"}, "top": {"eV_against_the_top_on_the_structures_mesh": 0.0, "parting_C4–H5_Å": 1.59, "bonded": "C to 1 Rh; H to 2 Rh"}, "after": {"eV_against_the_top_on_the_structures_mesh": -0.35, "parting_C4–H5_Å": 2.59, "bonded": "C to 2 Rh; H to 2 Rh; H to 1 Rh"}}, "at_the_top": {"bonds_to_the_slab_Å": {"C4–Rh(s)": [2.25], "H5–Rh(s)": [1.68, 1.93]}, "own_bonds_Å": {"C1–C4": 1.52, "C4–C7": 1.52, "C7–C10": 1.53, "C10–C13": 1.53, "C1–C16": 1.53, "C13–C16": 1.53}, "bader_charge_e": 0.0, "bader_charges_e": {"C1": 0.04, "C4": -0.11, "C7": 0.04, "C10": 0.03, "C13": 0.05, "C16": 0.03}, "work_function_eV": {"clean": 5.37, "with_it": 4.6}, "d_band_centre_of_the_bonded_atoms_when_clean_eV": -1.69, "largest_move_of_a_slab_atom_Å": 0.11, "wavenumbers_cm-1": "657i 35 55 69 119 130 200 275 314 404 433 460 583 628 749 782 815 842 852 887 918 1002 1015 1025 1059 1079 1086 1113 1200 1233 1237 1257 1291 1304 1305 1329 1331 1379 1391 1406 1414 1435 1617 2760 2779 2783 2840 2861 2883 2891 2910 2964 2966 2969", "structure_Å": "C1 0.00 0.00 3.00; H2 0.09 0.58 3.94; H3 0.85 0.33 2.37; C4 -1.32 0.39 2.36; H5 -1.32 -0.73 1.23; H6 -1.40 1.49 2.24; C7 -2.54 -0.16 3.09; H8 -2.63 0.41 4.04; H9 -3.46 0.06 2.51; C10 -2.43 -1.65 3.39; H11 -2.48 -2.22 2.43; H12 -3.29 -1.98 3.99; C13 -1.11 -1.99 4.10; H14 -1.11 -1.53 5.11; H15 -1.04 -3.08 4.25; C16 0.10 -1.49 3.32; H17 0.17 -2.05 2.36; H18 1.04 -1.70 3.86; Rh(s) -1.37 0.52 0.11; Rh(s) -1.37 -2.23 0.01"}}, "notes": ["In RPBE the reactant lies above the free molecule at this structure, so that method's rates here mean little.", "No barrier was sought between the gas and its adsorbed state."], "run_times": ["a search for a fragment's poses with the learned potential PET-MAD (98 atoms): 869 s on 16 vCPUs (AMD EPYC).", "a search for a step's saddles with the learned potential PET-MAD (98 atoms): 524 s on 16 vCPUs (AMD EPYC).", "rev-vdW-DF2 search for a saddle and its ends in our DFT code, with the learned potential PET-MAD choosing the steps, 2 runs (98 atoms): 838 to 2,121 s each on 16 vCPUs (Intel Xeon).", "rev-vdW-DF2 relaxation of a slab in our DFT code (80 atoms): 67 s on 16 vCPUs (Intel Xeon).", "rev-vdW-DF2 single point on a slab in our DFT code, with a search for lower electronic states, 3 runs (80 to 98 atoms): 27 to 740 s each on 16 vCPUs (AMD EPYC).", "r²SCAN+rVV10 single point on a slab in our DFT code, with a search for lower electronic states, 2 runs (80 to 98 atoms): 194 to 511 s each on 16 vCPUs (AMD EPYC, Intel Xeon).", "optB88-vdW single point on a slab in our DFT code, with a search for lower electronic states, 2 runs (80 to 98 atoms): 53 to 99 s each on 16 vCPUs (AMD EPYC).", "RPBE single point on a slab in our DFT code, with a search for lower electronic states, 2 runs (80 to 98 atoms): 59 to 64 s each on 16 vCPUs (AMD EPYC).", "searches for saddles and their ends with a learned potential, and not DFT (98 atoms): 27 s on one shared H100.", "rev-vdW-DF2 force constants of an adsorbate by finite differences in our DFT code, 3 runs (98 atoms): 926 to 1,731 s each on 16 vCPUs (AMD EPYC, Intel Xeon)."]}